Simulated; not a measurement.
{"formula": "CaRuPF", "space_group": "P4/nmm", "property": "relaxed structure and formation energy", "method": {"name": "r²SCAN", "program": "dft", "known_error": "On compounds other than oxides and halides in our tests, it missed measured formation enthalpies by 0.06 eV per atom and volumes by 1.6% on average. Its competing phases and elements may have used any of our builds. Put on one zero, their energies agreed within 0.13 meV per atom in nine of ten, but about one magnetic run in fifty ended in another state."}, "notes": ["A learned potential took the relaxation's first steps, and DFT finished it. No distortion of lower symmetry was looked for, except any that an order of spins or orbitals brings, so the crystal may be unstable against one.", "The hull is built from a list of measured and predicted phases of these elements, in the same method. Most of those were relaxed by a learned potential and then loosely by DFT, which in a few left the potential's cell as it was.", "In our tests the cohesive energies of 22 transition metals missed by 0.4 eV per atom on average, and a compound carries its elements' errors in proportion.", "The states at the Fermi level are averaged over about 0.1 eV.", "The formation energy is relative to fcc Ca, hcp Ru, black P (measured enthalpies usually start from red P or else from white P, which lies higher) and F₂ molecules.", "Our list of phases has no other structure of this formula, so none was compared."], "structure": {"origin_choice": 2, "cell": {"a": 3.973, "c": 8.011}, "sites": [["Ca", "2c", 0.25, 0.25, 0.3446], ["Ru", "2a", 0.75, 0.25, 0], ["P", "2c", 0.25, 0.25, 0.8515], ["F", "2b", 0.75, 0.25, 0.5]], "relaxed_in": "r²SCAN", "before_relaxation": {"source": "a calculated one, made by putting other elements into a structure from the Materials Project or the Crystallography Open Database and relaxing it with the learned potential PET-OMat", "space_group": "P4/nmm", "origin_choice": 2, "cell": {"a": 4.001, "c": 8.08}, "sites": [["Ca", "2c", 0.25, 0.25, 0.3425], ["Ru", "2a", 0.75, 0.25, 0], ["P", "2c", 0.25, 0.25, 0.8523], ["F", "2b", 0.75, 0.25, 0.5]]}}, "values": {"formation_energy_eV_per_atom": -2.241, "energy_above_hull_meV_per_atom": 0, "cohesive_energy_eV_per_atom": 5.4, "band_gap_eV": 0.0, "states_at_fermi_level_per_eV_per_atom": 0.27, "unenhanced_sommerfeld_coefficient_mJ_per_K2_per_mol_of_atoms": 0.63, "density_g_per_cm3": 5.02, "volume_Å3_per_atom": 15.8, "magnetic_order": "none", "dimensions_of_bonding": 3, "is_polar": false, "nearest_neighbours_Å": {"Ru–P": 2.32, "Ca–F": 2.34}, "neighbours": {"Ca": "4 F at 2.34 Å and 4 P at 3.22 Å", "Ru": "4 P at 2.32 Å and 4 Ru at 2.81 Å [RuP₄ tetrahedron, angles 105 to 118°]", "P": "4 Ru at 2.32 Å and 4 Ca at 3.22 Å", "F": "4 Ca at 2.34 Å"}, "shortest_distances_of_other_pairs_Å": {"Ca–Ru": 3.4, "Ca–Ca": 3.75}, "lowest_mixture_of_other_formulas": [{"formula": "CaRu2P2", "space_group": "I4/mmm", "share_of_atoms": 0.625, "formation_energy_eV_per_atom": -1.028, "structure_is_from": "the Materials Project"}, {"formula": "CaF2", "space_group": "Fm-3m", "share_of_atoms": 0.375, "formation_energy_eV_per_atom": -4.245, "structure_is_from": "the Materials Project"}], "energy_above_that_mixture_meV_per_atom": -6}, "notes_on_the_results": {"notes": ["Through its 4 P and 4 F, Ca shares faces with 4 Ca, edges with 4 Ca and 4 Ru, and corners with 4 Ca and 8 Ru. Through its 4 P, Ru shares edges with 4 Ca and 4 Ru, and corners with 8 Ca and 4 Ru (Ru–P–Ru 118°).", "The relaxed crystal is itself among the listed phases, one from Alexandria.", "No moments survive from a start with parallel spins.", "Its electrons could fill whole bands, but these overlap the next by at least 1.06 eV."]}, "run_times": {"relaxation_and_ground_state": ["The learned potential PET-MAD, first guess at the structure, which DFT may not use (8 atoms): 14 s on 4 vCPUs (AMD EPYC).", "r²SCAN single point, 4 runs (8 atoms): from 8 s (64 k-points, spin-polarised) to 16 s (648 k-points) on 4 vCPUs (AMD EPYC), summing to 47 s.", "r²SCAN relaxation (8 atoms, 294 k-points, 6 steps): 20 s on 4 vCPUs (AMD EPYC).", "r²SCAN relaxation (8 atoms, 648 k-points, 6 steps): 11 s on 16 vCPUs (AMD EPYC).", "r²SCAN single point with band energies (8 atoms, 384 k-points, bands at 164 k-points): 18 s on 4 vCPUs (AMD EPYC).", "Together these used 9.5 vCPU-minutes."]}}